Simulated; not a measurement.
{"formula": "Th2SbON", "space_group": "I-4m2", "property": "elastic stiffness", "method": {"name": "r²SCAN, from the stresses under strains of about 1% with the atoms relaxed, at 0 K", "program": "dft", "known_error": "In our tests of r²SCAN on semiconductors and insulators without moments, the bulk modulus was typically 6% from the measured one (167 crystals), and the shear modulus 4%, mostly too high (57)."}, "notes": ["The constants are the independent ones, in Voigt's notation, with x along a and y in the plane of a and b.", "The first three moduli are a polycrystal's, as Hill's means of Reuss's and Voigt's bounds, and they give the sound speeds and the Debye temperature. The hydrostatic bulk modulus is a single crystal's, in the limit of zero pressure. The minimum conductivity is Cahill's estimate of what vibrations alone would carry in the same solid fully disordered, at high temperature, and isn't the crystal's.", "An elastically stable crystal can still have unstable vibrations.", "The values leave out spin–orbit coupling.", "The remaining notes are on the crystal's structure and ground state.", "With spin–orbit coupling a gap in r²SCAN is usually too narrow, so it needn't be nearer the real one than the gap without."], "caution": "The crystal's structure or ground state is in some doubt; see the notes after the results.", "structure": {"cell": {"a": 4.051, "c": 12.916}, "sites": [["Th", "4e", 0, 0, 0.3449], ["Sb", "2a", 0, 0, 0], ["O", "2c", 0, 0.5, 0.25], ["N", "2d", 0, 0.5, 0.75]], "relaxed_in": "r²SCAN", "starting_structure": "a calculated one from the Alexandria database"}, "values": {"bulk_modulus_GPa": 104, "shear_modulus_GPa": 48.4, "young_modulus_GPa": 126, "poisson_ratio": 0.3, "elastically_stable": true, "elastic_constants_GPa": {"C11": 220, "C12": 54.6, "C13": 59.6, "C33": 160, "C44": 26.9, "C66": 75.0}, "density_g_per_cm3": 9.65, "hydrostatic_bulk_modulus_GPa": 103, "bulk_modulus_bounds_GPa": [103, 105], "shear_modulus_bounds_GPa": [42.7, 54.1], "universal_anisotropy_index": 1.4, "bulk_over_shear_modulus": 2.15, "young_moduli_along_x_y_z_GPa": [192, 192, 134], "linear_compressibilities_along_x_y_z_per_TPa": [2.73, 2.73, 4.22], "longitudinal_sound_speed_km_per_s": 4.18, "transverse_sound_speed_km_per_s": 2.24, "mean_sound_speed_km_per_s": 2.5, "debye_temperature_K": 269, "minimum_lattice_thermal_conductivity_W_per_m_K": 0.63}, "measured": ["Measured on Th2NOSb ((Na0.25Bi0.75)2O2Cl type, I4/mmm): density 9.76 g/cm³ (oxygen saturated, X-ray density)."], "ground_state": {"method": "r²SCAN", "program": "dft", "energy_above_hull_meV_per_atom": 8, "magnetic_order": "none"}, "notes_on_the_results": {"notes": ["The remaining notes are on the crystal's structure and ground state.", "The crystal lies 8 meV per atom above another structure of this formula, one from our own calculations in space group Cmme.", "Without spin–orbit coupling, a narrow gap in r²SCAN of a compound of Sb, Te, Hg or Tl can be too wide as well as too narrow."]}, "run_times": {"this_property": ["r²SCAN relaxation in a fixed cell for the elastic constants, 3 runs (5 atoms, 512 k-points): from 8 s (3 steps) to 32 s (5 steps) on 16 vCPUs, summing to 55 s.", "r²SCAN relaxation in a fixed cell for the elastic constants, 2 runs (5 atoms, 512 k-points): 23 s (1 step) and 66 s (3 steps) on 4 vCPUs (Intel Xeon).", "Together these used 21 vCPU-minutes."]}}